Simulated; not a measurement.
{"formula": "PrPtAl", "space_group": "Pnma", "property": "surface energy and work function", "of": {"face": "(0 0 1)", "termination": "Pr, with Pt at 0.53 Å beneath it as cut"}, "method": {"name": "r²SCAN on a slab", "program": "our DFT code", "known_error": "In our r²SCAN tests, work functions were 0.2 eV too low on average and up to 0.7 (37 faces of 16 crystals), and five elements' mean surface energies within 21% of measurement; compounds' are untested."}, "notes": ["The surface stress is rough: in our test on one face of a metal, it went from 0.8 to 1.9 N/m with the mesh and the thickness.", "The cut breaks 18.4 Pr–Al (3.13 to 3.25 Å), 12.2 Pr–Pt (3.08 Å), 6.1 Pr–Pr (3.77 Å) and 6.1 Pt–Al (2.71 Å) bonds per nm², for the two new faces together.", "The slab is bare and stoichiometric. A learned potential (PET-OMat) chose its cut and starting positions, from which r²SCAN relaxed it. A reconstruction may have been missed, and no other thickness was tried.", "The values leave out spin–orbit coupling.", "The remaining notes are on the crystal's structure and ground state.", "Pr is calculated as trivalent, with its 4f electrons held in the core, so their moment and levels are left out. Its PAW file is pslibrary's, regenerated with an added f projector that was set by agreement with VASP.", "The ground state's values with spin–orbit coupling are our DFT code's without it, plus the changes that VASP finds in r²SCAN, since our DFT code can't add it with our PAW files that hold 4f electrons in the core."], "caution": "The crystal's structure or ground state is in some doubt; see the notes after the results.", "structure": {"cell": {"a": 7.227, "b": 4.519, "c": 7.821}, "sites": [["Pr", "4c", 0.031, 0.25, 0.1803], ["Pt", "4c", 0.2864, 0.25, 0.8873], ["Al", "4c", 0.1428, 0.25, 0.5669]], "relaxed_in": "r²SCAN", "starting_structure": "a calculated one from the Materials Project", "slab": {"atoms": 24, "thickness_A": 15.6, "surface_cell": {"a": 4.52, "b": 7.23, "gamma": 90.0}}}, "values": {"surface_energy_J_per_m2": 1.39, "work_function_eV": 2.86, "tensile_surface_stress_averaged_over_directions_N_per_m": 2.8, "outer_atoms_move_out_from_slab_middle_A": {"Pr": 0.09}}, "ground_state": {"method": "r²SCAN", "program": "our DFT code", "energy_above_hull_meV_per_atom": 0, "magnetic_order_without_4f_moments": "none"}, "notes_on_the_results": {"notes": ["The remaining notes are on the crystal's structure and ground state.", "Learned potentials relaxed some other structures of this formula and put them higher, and DFT didn't calculate them, so one may still be lower."]}, "run_times": {"this_property": ["The learned potential PET-OMat, first guess at the structure, which DFT may not use (12 atoms): 10 s on 4 vCPUs (AMD EPYC).", "The learned potential PET-OMat, screening and relaxations of candidate slabs, 3 runs (at most 112 atoms): from 37 s (1 face) to 4.7 min (13 faces) on 16 vCPUs, summing to 5.9 min.", "Our DFT code, r²SCAN relaxation in a fixed cell, 3 runs (24 atoms, cell with vacuum): from 26 s (40 k-points, 6 steps) to 55 s (40 k-points, 5 steps) on 16 vCPUs, summing to 1.9 min.", "Our DFT code, r²SCAN single point, 6 runs: from 12 s (12 atoms, 756 k-points) to 35 s (24 atoms, 72 k-points, cell with vacuum) on 16 vCPUs (AMD EPYC), summing to 2.7 min.", "Together these used 2.8 vCPU-hours.", "These runs were for 3 cuts of its faces together."]}}